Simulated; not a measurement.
{"formula": "Zr4Rh3Ir", "space_group": "I4/mmm", "property": "optical response and colour of a metal", "method": {"name": "r²SCAN", "program": "dft", "known_error": "In our tests on 21 metals, its reflectance near 633 nm missed the measured one by 4 percentage points in the median, but by 19 to 28 in copper, TiN and AuAl₂, and in an earlier test by 38 in VN."}, "notes": ["The spectrum is that of independent particles, without local fields or spin–orbit coupling. The free electrons' damping isn't calculated, but taken as 0.1 eV. The transitions between bands are smeared by 0.1 eV, and their lifetimes, which would smooth peaks and dips, are left out.", "A reflectance is a flat surface's at normal incidence, and the colour is that of its mirror reflection in daylight. They and ε are means over polarisations. The film is free-standing and has that mean ε, and the sunlight is AM1.5G. The sphere is far smaller than the wavelength, and a value for a range is a mean over photon energy. The dip is the lowest clear local minimum from 390 to 750 nm, and its place is only rough.", "The lowest plasmon is taken as the first energy at which ε₁ rises through zero with an ε₂ under 2, or under 5 if that zero is sharp. The strongest peak of energy loss can lie far higher. Over 8 eV ε₁ often grazes zero, so the plasmon can be many eV wide, and another zero could have counted. Its energy hasn't been tested against measurement."], "values": {"unscreened_plasma_energy_of_free_electrons_eV": 5.83, "polarisation_of_plasmon_and_onset": "none, as they are those of the mean ε", "lowest_plasmon_eV": 11.55, "interband_onset_eV": null, "reflectance_percent": {"450 nm": 36, "550 nm": 38, "633 nm": 51, "650 nm": 53}, "permittivity_at_633_nm": {"ε1": -3.4, "ε2": 10}, "dip_in_reflectance": {"wavelength_nm": 490, "reflectance_percent": 34}, "interband_ε2": {"0.5 eV": 71, "0.75 eV": 38, "1 eV": 26, "1.25 eV": 18, "1.5 eV": 12, "2 eV": 9.6, "3 eV": 12, "5 eV": 12}, "plasmonic_quality_−ε1/ε2_at_633_nm": 0.33, "colour_CIELAB": {"L*": 70, "a*": 10, "b*": 6, "C*": 11}, "sunlight_absorbed_by_an_opaque_piece_percent": 39, "daylight_through_a_10_nm_film_percent": 44, "width_of_hyperbolic_range_eV": 0.0, "absorption_of_a_small_sphere_in_water_um2_per_um3": {"400 to 700 nm": 18, "700 to 1350 nm": 5.9}, "mean_interband_ε2_from_800_to_2500_nm": 29}, "structure": {"cell": {"a": 4.614, "c": 13.333}, "sites": [["Zr", "8g", 0, 0.5, 0.1247], ["Rh", "2a", 0, 0, 0], ["Rh", "4e", 0, 0, 0.2415], ["Ir", "2b", 0, 0, 0.5]], "relaxed_in": "r²SCAN", "starting_structure": "a calculated one from the Alexandria database"}, "ground_state": {"method": "r²SCAN", "program": "dft", "energy_above_hull_meV_per_atom": 84, "magnetic_order": "none"}, "notes_on_the_results": {"notes": ["The free electrons' plasma energy is 5.83 eV (5.8 across c and 5.9 along c). The mean ε₁ first rises through zero at 2.21 eV, but with an ε₂ of 8.8 that is too damped to count as a plasmon. The lowest zero that is sharp, or has little loss, is the plasmon at 11.55 eV.", "Up to 8 eV, the mean ε₂ of the transitions between bands has a local peak of 22 at 4.0 eV. It is already over 1 at 0.3 eV, the lowest energy that is looked at, so no onset is given. A clear window, in which it stays under 1 just above the plasmon, is looked for only where the plasmon lies under 5 eV.", "Between 0.5 and 5 eV, a small sphere of it in water absorbs with its most prominent peak at 2.18 eV, where its cross-section for each volume is 23 μm² per μm³ and ε is −0.92 + 8.3i for the polarisation that absorbs most. By 5 eV that cross-section has risen further, to 44. The sphere's plasmon needs ε₁ near −3.5 and a small ε₂.", "From 4.09 eV to 4.22 eV, ε₁ is negative for one polarisation and positive for another. But to count as hyperbolic it has to be larger in size than ε₂ in both, and no such range is 0.05 eV wide. Within that stretch it comes nearest at 4.14 eV, where ε is −0.79 + 20i across c and 0.72 + 20i along c."]}, "run_times": {"this_property": ["r²SCAN single point with independent-particle optics (8 atoms, 400 k-points, 200-point k-mesh for the optics, 144 bands, k·p interpolation between the k-points): 57 s on 4 vCPUs (AMD EPYC)."]}}